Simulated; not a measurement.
{"property": "core-level binding energies and their shifts (XPS)", "surface": "hydroxylated monoclinic HfO₂(-111), with 2.3 terminal OH and 2.3 bridging OH per nm²", "species": "What this step leaves on the surface.", "step": "Surface group's replacement, on hydroxylated monoclinic HfO₂(-111), with 2.3 terminal OH and 2.3 bridging OH per nm²: MeSO₃H replaces a surface OH with O₃SMe, releasing H₂O", "equation": "OH* + MeSO₃H → O₃SMe* + H₂O", "notation": "A star marks what is bound to the surface.", "molecules": ["MeSO₃H, methanesulfonic acid", "H₂O, water"], "structure_from": "r²SCAN+rVV10 in our DFT code relaxed it, after a search with a learned potential. In that functional the step's energy is -1.72 eV, where a negative one is downhill. That doesn't show that the step occurs, and the product may have lower forms.", "series": ["Core levels after a step on several surfaces: MeSO₃H replaces a surface OH with O₃SMe, releasing H₂O, changing the surface", "Core levels after a step on hydroxylated monoclinic HfO₂(-111), with 2.3 terminal OH and 2.3 bridging OH per nm²: HY replaces a surface OH with Y, releasing H₂O, changing the molecule HY"], "slab": "The slab was cut from the bulk crystal, with 3 trilayers, of which the lowest is held. Water was split on it, at places that were sought with the learned potential PET-MAD and ranked in r²SCAN+rVV10. Its back has the same ending, which is held too. Here its cell has 80 O, 36 Hf, 14 H, C and S in all, on 1.31 nm², which makes 0.76 of the added species per nm². A terminal OH can lean over to bridge two Hf at almost no change of energy, so an adsorbate can move it. On the like face of ZrO₂ every OH is bridging.", "definition": "A binding energy is the energy that takes one electron out of that atom's core shell, with the other electrons relaxed and the nuclei held, as in the main line of an X-ray photoelectron spectrum (XPS). It counts from the clean face's vacuum level, with the substrate's own lines held where they are on the clean face, as spectra are aligned in practice. A measured spectrum counts from the sample's Fermi level, and so lies several eV lower, so it's the distances between the lines here, the substrate's included, that compare with one. A shift is this line less the other, so that a positive one is a higher binding energy. Its initial-state part is the change in the depth of the shell's Kohn–Sham level without a hole, and its final-state part is the rest, which is negative where the hole is better screened. Satellites, multiplets and vibrations are left out.", "method": "Plane-wave PAW DFT in VASP 6.6.1, in r²SCAN, HSE06 and PBEsol, all on that one structure, with a cutoff of 450 eV, real-space projectors, Gaussian smearing of 0.05 eV, the Γ point, and the Coulomb kernel cut off across the vacuum. The PAW files are O, Hf_sv_GW, H, C and S_GW. Each energy is the difference of two self-consistent total energies, with and without the hole (ΔSCF). The hole is spherical and has no spin, and the rest of the core is frozen. The runs have no spin. The electron leaves the slab. Our own classical correction turns the thin slab, with a hole in every cell, into a thick solid with one hole. It treats the hole as a charge in a layered dielectric (after Komsa and Pasquarello, Phys. Rev. Lett. 110, 095505, 2013), whose permittivity is the slab's own answer to a field in r²SCAN. With a hole the bands' fillings are held, with few or no empty bands, so VASP's warnings of too few bands and of their order are expected. The energy is minimised until a step gains under 3 meV, or for at most 16 steps (twice, if those still gain over 30), in PBEsol from the ground state's orbitals, and then in each other functional from the last one's. That aims at the state which grows out of the ground state, though where the hole pulls an empty level down, electrons can drift into it. Charges are Bader's, from critic2, and count the hole's own. They're only a rough guide to a shift, since a hole makes its atom's basin swell, and the border between two atoms of one element moves easily. So a species' gain of Bader electrons overstates what the hole draws from the slab, most of all where its atom is bonded to the surface. A bond here is a distance within about 0.4 Å of the sum of two covalent radii.", "scale": "The calculation gives only differences, so each functional is made to match one measured line of each element, which no shift depends on: O 1s at 539.9 eV in H2O gas (as given by Ozaki et al., 2016); S 2p3/2 at 170.2 eV in H2S gas (as given by Jolly, 1980); C 1s at 290.84 eV in CH4 gas (as given by Wang and Chong, 2025); Hf 4f7/2 at 14.2 eV from the Fermi level in hafnium (as given by the X-Ray Data Booklet), with HSE06 made to match r²SCAN on HfCl4 gas instead. ", "known_errors": "Our lab check was on OH, water and small molecules on oxides, half of them on TiO₂. r²SCAN missed 14 measured shifts between two lines of one element in one sample by 0.30 eV on average, or 11% of their mean size (HSE06 by 0.31 eV and PBEsol by 0.29 eV), and by 1.1 at most, and had the right sign in 14 of the 14 of 0.2 eV or more. It missed 4 distances between lines of unlike elements by 0.34 eV on average, or 0.16% (HSE06 by 0.26 eV and PBEsol by 0.53 eV), and by 0.5 at most. That met our own marks. It had no case like this one, with such a species on this sort of substrate, so these values' errors may be larger. A transition metal's own line in a compound is less sure: r²SCAN missed 6 measured shifts of Ti, Cr, Fe and Co between gases by 0.45 eV on average, or 18% (HSE06 by 0.30 eV). The scale of Hf is set in a metallic crystal, and carries over to other materials less well. On such scales r²SCAN's binding energies of gases were off from measurements by -0.1 to +0.1 eV for Sn, -1.2 to -0.3 eV for Ti, -1.1 to -0.3 eV for Cr, +0.3 to +0.4 eV for Fe and +0.2 to +0.9 eV for Co (at most 0.3%), and no other element was tested. A distance between such a line and another element's has that error too, and shifts between like compounds should be surer. On the molecules by which we chose the PAW files, r²SCAN's shifts differed on average from those of all-electron PySCF, whose whole core relaxes, by 0.03 eV for O (2%; 8 molecules; 0.05 eV in the final-state part alone), 0.29 eV for S (6%; 6 molecules; 0.05 eV in the final-state part alone), 0.05 eV for C (1%; 10 molecules; 0.03 eV in the final-state part alone) and 0.04 eV for Hf (2%; 3 molecules; 0.25 eV in the final-state part alone). In tests on a few insulators and semiconductors, a line moved by 0.03 eV on average and 0.16 at most with the holes twice as far apart, at the same coverage (21 holes, in PBEsol); by 0.03 eV on average and 0.10 at most with a thicker slab (9 holes, in PBEsol); by 0.01 eV on average and 0.08 at most with a finer k-mesh (15 holes, in PBEsol); by 0.03 eV on average and 0.13 at most with a cutoff of 600 eV and exact projectors (9 holes, in r²SCAN). Between our thin slabs of one compound, the distance of the substrate's own lines from each other varies by up to about 0.4 eV (0.7 in SrTiO₃). No shift of a surface species from a free molecule was checked against measurements, and such a one also has the error of the face's vacuum level. The lines are for this coverage, and include the field of the species in the other cells. In three PBEsol tests outside metals, a quarter of the coverage moved a line by 0.14 to 0.37 eV, or 14 to 27% of the species' change to the vacuum level. A line also depends on its structure: bonds 0.02 Å shorter moved one molecule's Hf 4f by 0.22 eV.", "substrate": {"about": "Its own lines are of a hole on one atom near the clean slab's middle, which is only 5 Å under its outermost atoms, moved by their initial-state shifts to the mean of that element's atoms there.", "binding_energy_eV": {"Hf 4f7/2": {"r²SCAN": 21.33, "HSE06": 21.31, "PBEsol": 20.97}, "O 1s": {"r²SCAN": 535.2, "HSE06": 535.2, "PBEsol": 535.35}}, "standard_deviation_of_those_atoms'_levels_in_r²SCAN_eV": {"Hf": 0.05, "O": 0.21}, "electronic_permittivity_in_the_slab's_middle_in_r²SCAN": 4.4, "change_of_the_vacuum_level_from_the_clean_face's_in_r²SCAN_eV": -0.48}, "lines": [{"line": "O 1s", "atom": "O1", "which_is": "O in CH3O3S, bonded to S, and to Hf of the surface", "atoms_like_it_with_itself": 2, "bond_lengths_ang": {"S": [1.48], "surface Hf": [2.24]}, "height_over_the_clean_face's_outermost_heavy_atom_ang": 0.3, "binding_energy_eV": {"r²SCAN": 537.47, "HSE06": 537.47, "PBEsol": 537.46}, "shifts": [{"from": "the substrate's own line", "eV": {"r²SCAN": 2.26, "HSE06": 2.27, "PBEsol": 2.11}, "initial-state_part_in_r²SCAN_eV": 1.1, "final-state_part_in_r²SCAN_eV": 1.16}, {"from": "free MeSO3H's O bonded to S", "eV": {"r²SCAN": -0.97, "HSE06": -0.98, "PBEsol": -1.06}, "initial-state_part_in_r²SCAN_eV": 0.64, "final-state_part_in_r²SCAN_eV": -1.61}], "in_r²SCAN": {"bader_charge_without_and_with_the_hole_e": [-1.36, -0.78], "species'_gain_of_bader_electrons_with_the_hole": 0.17, "range_of_the_like_atoms'_initial-state_shifts_from_this_one_eV": [0.0, 0.14], "correction_for_the_hole's_images_already_included_eV": 2.62}}, {"line": "S 2p3/2", "atom": "S2", "which_is": "S in CH3O3S, bonded to 3 O and C", "atoms_like_it_with_itself": 1, "bond_lengths_ang": {"O": [1.45, 1.48, 1.5], "C": [1.76]}, "height_over_the_clean_face's_outermost_heavy_atom_ang": 0.9, "binding_energy_eV": {"r²SCAN": 173.87, "HSE06": 174.07, "PBEsol": 173.48}, "shifts": [{"from": "free MeSO3H's S bonded to 3 O and C", "eV": {"r²SCAN": -1.0, "HSE06": -1.0, "PBEsol": -1.07}, "initial-state_part_in_r²SCAN_eV": 0.46, "final-state_part_in_r²SCAN_eV": -1.46}], "in_r²SCAN": {"bader_charge_without_and_with_the_hole_e": [3.22, 2.39], "species'_gain_of_bader_electrons_with_the_hole": 0.16, "correction_for_the_hole's_images_already_included_eV": 2.7}}, {"line": "C 1s", "atom": "C3", "which_is": "C in CH3O3S, bonded to 3 H and S", "atoms_like_it_with_itself": 1, "bond_lengths_ang": {"H": [1.09, 1.09, 1.09], "S": [1.76]}, "height_over_the_clean_face's_outermost_heavy_atom_ang": 2.4, "binding_energy_eV": {"r²SCAN": 291.29, "HSE06": 291.37, "PBEsol": 291.21}, "shifts": [{"from": "free MeSO3H's C bonded to 3 H and S", "eV": {"r²SCAN": -0.84, "HSE06": -0.84, "PBEsol": -0.89}, "initial-state_part_in_r²SCAN_eV": 0.2, "final-state_part_in_r²SCAN_eV": -1.04}], "in_r²SCAN": {"bader_charge_without_and_with_the_hole_e": [-0.19, -1.18], "species'_gain_of_bader_electrons_with_the_hole": 0.12, "correction_for_the_hole's_images_already_included_eV": 2.91}}, {"line": "O 1s", "atom": "O4", "which_is": "O in CH3O3S, bonded to S", "atoms_like_it_with_itself": 1, "bond_lengths_ang": {"S": [1.45]}, "hydrogen_bonds": ["accepted from O, 2.03 Å from the H"], "height_over_the_clean_face's_outermost_heavy_atom_ang": 1.2, "binding_energy_eV": {"r²SCAN": 537.3, "HSE06": 537.3, "PBEsol": 537.31}, "shifts": [{"from": "the substrate's own line", "eV": {"r²SCAN": 2.1, "HSE06": 2.11, "PBEsol": 1.96}, "initial-state_part_in_r²SCAN_eV": 0.79, "final-state_part_in_r²SCAN_eV": 1.31}, {"from": "free MeSO3H's O bonded to S", "eV": {"r²SCAN": -1.14, "HSE06": -1.14, "PBEsol": -1.21}, "initial-state_part_in_r²SCAN_eV": 0.32, "final-state_part_in_r²SCAN_eV": -1.46}], "in_r²SCAN": {"bader_charge_without_and_with_the_hole_e": [-1.35, -0.75], "species'_gain_of_bader_electrons_with_the_hole": 0.14, "correction_for_the_hole's_images_already_included_eV": 2.7}}, {"line": "Hf 4f7/2", "atom": "Hf5", "which_is": "surface Hf bonded to 6 O, and to O of the species", "atoms_like_it_with_itself": 2, "bond_lengths_ang": {"O": [2.06, 2.11, 2.14, 2.15, 2.18, 2.25], "species O": [2.24]}, "height_over_the_clean_face's_outermost_heavy_atom_ang": -1.8, "binding_energy_eV": {"r²SCAN": 21.47, "HSE06": 21.46, "PBEsol": 21.11}, "shifts": [{"from": "the substrate's own line", "eV": {"r²SCAN": 0.14, "HSE06": 0.15, "PBEsol": 0.14}, "initial-state_part_in_r²SCAN_eV": 0.07, "final-state_part_in_r²SCAN_eV": 0.07}], "in_r²SCAN": {"bader_charge_without_and_with_the_hole_e": [2.67, 2.82], "correction_for_the_hole's_images_already_included_eV": 2.29}}], "agreement_of_the_functionals": {"shifts_whose_sign_they_agree_on": 7, "shifts_whose_sign_they_disagree_on": 0, "their_mean_span": "0.09 eV, or 7% of the shifts' mean size"}, "clean_face's_top_atoms'_binding_energies_in_r²SCAN_eV": ["O bonded to H and Hf, 0.0 Å deep: 535.96", "Hf bonded to 7 O, 1.9 Å deep: 21.28", "Hf bonded to 7 O, 2.2 Å deep: 21.59", "O bonded to H and 2 Hf, 0.6 Å deep: 536.22", "O bonded to 3 Hf, 1.3 Å deep: 534.75", "O bonded to 3 Hf, 1.2 Å deep: 535.15", "Hf bonded to 6 O, 1.9 Å deep: 21.52", "O bonded to 4 Hf, 2.8 Å deep: 535.51", "O bonded to 3 Hf, 2.0 Å deep: 534.75", "O bonded to 3 Hf, 1.7 Å deep: 535.11", "O bonded to 3 Hf, 3.2 Å deep: 535.19"], "structure": {"about": "In Å, with z along the outward normal. The atoms with lines are numbered, and the rest of the species and the slab's nearest atoms follow.", "cell_ang": [[11.87, 0.0, 0.0], [-4.945, 11.033, 0.0], [0.0, 0.0, 24.0]], "atoms": ["O1 0.00 0.00 0.00", "S2 0.98 -0.93 0.60", "C3 1.46 -0.15 2.10", "O4 0.44 -2.24 0.89", "Hf5 -0.63 0.08 -2.15", "O 2.24 -1.00 -0.19", "H 2.22 -0.77 2.57", "H 0.58 -0.08 2.73", "H 1.85 0.83 1.86", "H 1.21 -3.76 -0.21", "O -0.59 -0.21 -4.18", "O 1.39 0.66 -2.31", "O -1.88 -1.55 -1.53", "O -1.06 2.13 -1.70", "O 0.53 -1.77 -2.20", "Hf 2.48 -1.17 -2.37", "O -2.70 0.50 -2.95", "O 4.48 -1.58 -1.68", "O 0.88 -4.24 -0.98", "H -2.59 1.79 0.18", "Hf -0.78 -3.36 -2.01", "Hf -2.34 0.63 -5.05", "Hf -3.65 -1.48 -2.56", "Hf -3.13 2.46 -2.27", "O 2.90 -3.16 -2.98"]}, "run_times": ["the ground state of a slab in VASP, in PBEsol and then r²SCAN and then HSE06, with its answer to a field (132 atoms): 3,061 s on 16 vCPUs (AMD EPYC).", "a core hole of a slab in VASP, in PBEsol and then r²SCAN and then HSE06, 5 runs (132 atoms): 1,888 to 2,869 s each on 16 vCPUs (AMD EPYC, Intel Xeon)."]}